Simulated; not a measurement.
{"material": "amorphous Ca₀.₈Zr₀.₂O₁.₂ on GaN", "family": "amorphous insulators on GaN and silicon carbide", "design": {"channel": "GaN", "host": "Ca", "guest": "Zr", "share": 0.2, "nitrogen": 0}, "what": "one cell of amorphous Ca₀.₈Zr₀.₂O₁.₂", "formula": "Ca40Zr10O60", "method": "Quenched from the melt with the learned potential PET-MAD, which also gave the vibrations, and relaxed with its cell in r²SCAN (our DFT code). The gap with vibrations is from one snapshot, so its difference from the gap at rest is noisy. A gap is at Γ. It passes over one filled level for every 20 anions, and up to as many empty ones that are spread over fewer than ten atoms. The optical permittivity is from r²SCAN in VASP.", "check_against_measurements": {"summary": "Barriers for holes were compared with 18 photoemission values from three groups, mostly of simple oxides on GaN. A change of insulator within one group's values was 0.63 eV off, against 1.03 eV for predicting no change, but among the metal oxides alone it was hardly better than predicting no change. Barriers for electrons failed the same check (1.6 eV off, no better than no change), and oxynitrides, the interface's own dipole and the other properties are unchecked.", "properties": {"barrier for holes": {"bar": "missed, with an error in a change of 0.63 eV, where 0.5 was allowed and predicting no change gives 1.03", "least_change_taken_as_resolved": "0.65 eV"}}, "failed": {"barrier for electrons": "an error in a change of 1.63 eV, against a bar of 0.50 and 1.60 for predicting no change"}}, "known_limit": "Against 12 measured cases on GaN and SiC, ten of this method's conduction edges were within about 0.8 eV, as often high as low. MgO's was about 3 eV too low, and that of an oxide of Al and Ti 1.5 eV too high. So a change in the barrier for electrons between insulators was no better than predicting none.", "caveats": ["By our own rule, a cell is partly crystallised if its cations' strongest Bragg peak is over half a perfect crystal's. Glassy ones have 0.15 to 0.4 of it, and some lie between.", "The hybrid's gaps of these glasses can miss those of real films by about 2 eV either way. Silica's is 9.9 eV against a measured 8.9 (Afanas'ev and Stesmans, 2000), and MgO's barriers on GaN are 2.3 eV for holes and 0.1 for electrons, against a measured 1.2 and 2.8 (Supardan and colleagues, 2019)."], "quench_ps": 13.8, "partly_crystallised": false, "density_g_cm3": 3.247, "optical_permittivity_zz": 3.299, "gap_ev": {"r2scan": 3.447, "hse06": 4.413, "dielectric_dependent_pbe0": 5.601, "dielectric_dependent_pbe0_with_vibrations": 5.413}, "cations": {"Ca": {"anions_around": 5.2, "median_bond_angstrom": 2.343}, "Zr": {"anions_around": 5.6, "median_bond_angstrom": 2.071}}, "largest_force_left_ev_angstrom": 0.032, "structure_from_learned_potential": {"lattice_angstrom": [[12.199, 0.0, 0.0], [0.0, 12.199, 0.0], [0.0, 0.0, 12.199]], "sites_fractional": [["O", 0.0065, 0.9987, 0.5041], ["Ca", 0.579, 0.1663, 0.2349], ["O", 0.4118, 0.8251, 0.083], ["O", 0.5266, 0.2696, 0.082], ["Ca", 0.6156, 0.9428, 0.9639], ["O", 0.7322, 0.3587, 0.5694], ["Ca", 0.4821, 0.5823, 0.3511], ["O", 0.5633, 0.25, 0.4006], ["O", 0.3886, 0.1577, 0.2153], ["Ca", 0.4529, 0.4518, 0.1172], ["O", 0.9229, 0.9523, 0.0662], ["Ca", 0.0063, 0.6132, 0.0597], ["O", 0.1479, 0.5826, 0.1664], ["Ca", 0.9348, 0.3209, 0.1765], ["O", 0.3055, 0.8681, 0.3172], ["O", 0.6252, 0.3551, 0.8353], ["O", 0.5735, 0.766, 0.2916], ["Ca", 0.8998, 0.1491, 0.4832], ["Ca", 0.3817, 0.9715, 0.1944], ["O", 0.843, 0.5228, 0.3952], ["Zr", 0.6661, 0.8985, 0.2363], ["Ca", 0.6624, 0.2292, 0.9671], ["Ca", 0.7249, 0.2375, 0.7037], ["Zr", 0.9748, 0.859, 0.2186], ["Ca", 0.7646, 0.5871, 0.2222], ["O", 0.9064, 0.4965, 0.1506], ["O", 0.0057, 0.3169, 0.8625], ["O", 0.2136, 0.8211, 0.8112], ["Ca", 0.9875, 0.4631, 0.5136], ["Ca", 0.5686, 0.538, 0.8303], ["O", 0.3927, 0.7159, 0.4895], ["O", 0.2627, 0.0595, 0.0655], ["Ca", 0.5333, 0.3505, 0.5577], ["O", 0.6589, 0.8002, 0.0932], ["O", 0.8228, 0.9194, 0.2783], ["Ca", 0.8477, 0.7159, 0.7473], ["O", 0.0815, 0.027, 0.9098], ["Ca", 0.1281, 0.6648, 0.7146], ["O", 0.8996, 0.1469, 0.7615], ["Ca", 0.1627, 0.9518, 0.3961], ["O", 0.4934, 0.612, 0.9872], ["Ca", 0.2427, 0.7505, 0.1833], ["Ca", 0.2733, 0.1602, 0.594], ["O", 0.9485, 0.6742, 0.8968], ["O", 0.3306, 0.3375, 0.5508], ["Zr", 0.2636, 0.4286, 0.674], ["O", 0.6514, 0.0833, 0.8334], ["Ca", 0.9873, 0.6057, 0.3006], ["Ca", 0.3418, 0.8361, 0.6628], ["O", 0.3617, 0.4219, 0.289], ["O", 0.0099, 0.2944, 0.5876], ["O", 0.1033, 0.8378, 0.0862], ["O", 0.24, 0.575, 0.6038], ["Ca", 0.4408, 0.5956, 0.6072], ["Zr", 0.0997, 0.0183, 0.0715], ["O", 0.4148, 0.1389, 0.8984], ["O", 0.5672, 0.5171, 0.4962], ["O", 0.5235, 0.1886, 0.6581], ["O", 0.2454, 0.1242, 0.4156], ["O", 0.5915, 0.5502, 0.1968], ["O", 0.8414, 0.224, 0.3192], ["O", 0.6863, 0.6307, 0.7165], ["Zr", 0.5139, 0.6974, 0.1284], ["Ca", 0.7299, 0.3534, 0.3904], ["Zr", 0.3801, 0.1982, 0.0524], ["O", 0.0421, 0.1707, 0.0997], ["Ca", 0.5977, 0.7925, 0.7365], ["Ca", 0.3755, 0.2601, 0.3759], ["Ca", 0.2594, 0.0244, 0.8503], ["O", 0.8134, 0.224, 0.0607], ["O", 0.3118, 0.3412, 0.0327], ["O", 0.5648, 0.9948, 0.3316], ["Zr", 0.0412, 0.2223, 0.7259], ["O", 0.1298, 0.0829, 0.6914], ["O", 0.3797, 0.6293, 0.202], ["Ca", 0.2161, 0.696, 0.4527], ["Ca", 0.3779, 0.7569, 0.9068], ["Ca", 0.9333, 0.1594, 0.9456], ["Ca", 0.8462, 0.0898, 0.1816], ["O", 0.9557, 0.8676, 0.7271], ["O", 0.4803, 0.9071, 0.8453], ["O", 0.0713, 0.7759, 0.3233], ["Zr", 0.506, 0.0394, 0.7433], ["O", 0.1272, 0.5345, 0.3984], ["O", 0.2132, 0.2826, 0.7532], ["O", 0.1142, 0.3418, 0.2539], ["O", 0.6559, 0.0287, 0.1293], ["O", 0.3478, 0.0217, 0.6893], ["Ca", 0.9629, 0.4912, 0.8105], ["Ca", 0.8207, 0.7989, 0.0048], ["Ca", 0.4645, 0.8559, 0.4137], ["Ca", 0.0513, 0.843, 0.8969], ["O", 0.8953, 0.7214, 0.1657], ["O", 0.7401, 0.8486, 0.8464], ["O", 0.7591, 0.0953, 0.5811], ["O", 0.0668, 0.0049, 0.2451], ["O", 0.4444, 0.7009, 0.7488], ["O", 0.1499, 0.5026, 0.8035], ["Ca", 0.1683, 0.1718, 0.2551], ["Ca", 0.1723, 0.3627, 0.919], ["O", 0.9507, 0.5794, 0.654], ["O", 0.1735, 0.8348, 0.5695], ["Ca", 0.6042, 0.0863, 0.4999], ["Ca", 0.7361, 0.5415, 0.5628], ["Ca", 0.4604, 0.2907, 0.8039], ["Ca", 0.7977, 0.9949, 0.7335], ["Zr", 0.0675, 0.9411, 0.6355], ["Zr", 0.2058, 0.47, 0.2692], ["O", 0.553, 0.938, 0.6188], ["O", 0.4124, 0.4519, 0.7339]]}, "structure_after_r2scan": {"lattice_angstrom": [[11.776, -0.206, 0.028], [-0.206, 12.239, -0.328], [0.028, -0.328, 12.342]], "sites_fractional": [["O", 0.014, 0.9846, 0.5207], ["Ca", 0.576, 0.1604, 0.2464], ["O", 0.3822, 0.8116, 0.0891], ["O", 0.5287, 0.2554, 0.0979], ["Ca", 0.6292, 0.9539, 0.966], ["O", 0.7333, 0.3637, 0.5949], ["Ca", 0.4803, 0.5632, 0.3407], ["O", 0.5612, 0.2389, 0.4176], ["O", 0.3761, 0.1494, 0.22], ["Ca", 0.4934, 0.4395, 0.0712], ["O", 0.9054, 0.9277, 0.0726], ["Ca", 0.968, 0.5675, 0.0392], ["O", 0.1429, 0.5436, 0.1009], ["Ca", 0.9306, 0.3137, 0.1997], ["O", 0.3013, 0.8508, 0.3211], ["O", 0.574, 0.3904, 0.9021], ["O", 0.5675, 0.7636, 0.2843], ["Ca", 0.8697, 0.0547, 0.4361], ["Ca", 0.3582, 0.9635, 0.195], ["O", 0.8702, 0.4992, 0.3979], ["Zr", 0.6604, 0.8953, 0.2348], ["Ca", 0.6559, 0.2405, 0.9679], ["Ca", 0.7362, 0.2256, 0.6961], ["Zr", 0.9653, 0.8441, 0.2123], ["Ca", 0.7548, 0.5727, 0.2435], ["O", 0.882, 0.4756, 0.1587], ["O", 0.0316, 0.3524, 0.885], ["O", 0.2064, 0.8412, 0.8045], ["Ca", 0.0411, 0.4834, 0.5], ["Ca", 0.5521, 0.5555, 0.8276], ["O", 0.4126, 0.7, 0.4835], ["O", 0.2543, 0.0552, 0.0581], ["Ca", 0.5329, 0.3558, 0.5668], ["O", 0.6378, 0.805, 0.0843], ["O", 0.8211, 0.9171, 0.2926], ["Ca", 0.8468, 0.7207, 0.7387], ["O", 0.0594, 0.0261, 0.918], ["Ca", 0.1358, 0.6831, 0.6909], ["O", 0.9073, 0.1855, 0.7725], ["Ca", 0.1565, 0.9376, 0.3993], ["O", 0.471, 0.6168, 0.9808], ["Ca", 0.223, 0.732, 0.1762], ["Ca", 0.2818, 0.1612, 0.5971], ["O", 0.9301, 0.6629, 0.8899], ["O", 0.3258, 0.3336, 0.5486], ["Zr", 0.2597, 0.4409, 0.6639], ["O", 0.6616, 0.0918, 0.8347], ["Ca", 0.9933, 0.5861, 0.2801], ["Ca", 0.3539, 0.8457, 0.6642], ["O", 0.3766, 0.4102, 0.2818], ["O", 0.0682, 0.3674, 0.6381], ["O", 0.1005, 0.8382, 0.0848], ["O", 0.2105, 0.5626, 0.5726], ["Ca", 0.4933, 0.6067, 0.6], ["Zr", 0.0859, 0.0116, 0.0753], ["O", 0.4156, 0.1486, 0.9044], ["O", 0.5955, 0.5042, 0.4697], ["O", 0.5232, 0.1955, 0.672], ["O", 0.2422, 0.1134, 0.4244], ["O", 0.5874, 0.5586, 0.1786], ["O", 0.8325, 0.197, 0.3229], ["O", 0.6741, 0.6431, 0.6922], ["Zr", 0.4954, 0.6942, 0.1272], ["Ca", 0.7416, 0.3338, 0.4157], ["Zr", 0.3715, 0.2, 0.0647], ["O", 0.0249, 0.1576, 0.1203], ["Ca", 0.5985, 0.8095, 0.7386], ["Ca", 0.3703, 0.2635, 0.3778], ["Ca", 0.2487, 0.0329, 0.8612], ["O", 0.8095, 0.2242, 0.0621], ["O", 0.3106, 0.3487, 0.0514], ["O", 0.567, 0.9899, 0.3406], ["Zr", 0.0654, 0.2545, 0.7457], ["O", 0.1286, 0.105, 0.7037], ["O", 0.3595, 0.6135, 0.2038], ["Ca", 0.2337, 0.6942, 0.4349], ["Ca", 0.3657, 0.7667, 0.905], ["Ca", 0.9504, 0.1956, 0.9553], ["Ca", 0.8388, 0.0845, 0.1666], ["O", 0.9665, 0.87, 0.7267], ["O", 0.4805, 0.9181, 0.8545], ["O", 0.0651, 0.764, 0.3095], ["Zr", 0.501, 0.0522, 0.7596], ["O", 0.1573, 0.5474, 0.3453], ["O", 0.2397, 0.3087, 0.7747], ["O", 0.1227, 0.3388, 0.2555], ["O", 0.6506, 0.0253, 0.1382], ["O", 0.3383, 0.0276, 0.701], ["Ca", 0.9842, 0.4984, 0.7772], ["Ca", 0.8036, 0.7742, 0.0021], ["Ca", 0.4635, 0.8488, 0.4122], ["Ca", 0.0412, 0.834, 0.8988], ["O", 0.881, 0.7017, 0.159], ["O", 0.7489, 0.855, 0.8472], ["O", 0.7615, 0.0791, 0.5824], ["O", 0.0596, 0.9941, 0.252], ["O", 0.44, 0.7083, 0.747], ["O", 0.1734, 0.5388, 0.7934], ["Ca", 0.1492, 0.1657, 0.2774], ["Ca", 0.1979, 0.4371, 0.939], ["O", 0.9551, 0.5977, 0.6373], ["O", 0.1859, 0.8333, 0.5674], ["Ca", 0.5897, 0.0823, 0.5111], ["Ca", 0.7655, 0.5389, 0.5578], ["Ca", 0.434, 0.3049, 0.8086], ["Ca", 0.823, 0.0075, 0.7478], ["Zr", 0.0894, 0.9456, 0.6489], ["Zr", 0.2324, 0.4615, 0.2231], ["O", 0.5359, 0.9418, 0.6281], ["O", 0.4285, 0.4624, 0.7073]]}, "run_times": ["r²SCAN and HSE06 on the channel's crystal in our DFT code (4 atoms): 11 s on 16 vCPUs (Intel Xeon).", "melt, quench and vibrations of the glass with PET-MAD, 6 runs (110 atoms): 1,122 to 1,325 s each on 4 vCPUs (Intel Xeon).", "r²SCAN relaxation of the glass in our DFT code, 6 runs (110 atoms): 124 to 864 s each on 16 vCPUs (AMD EPYC, Intel Xeon).", "levels of the glass in our DFT code, once with HSE06 and twice with dielectric-dependent PBE0, 6 runs (110 atoms): 253 to 514 s each on 16 vCPUs (AMD EPYC, Intel Xeon).", "melt and quench of the insulator on the channel with PET-MAD, 10 runs (287 atoms): 592 to 1,613 s each on 16 vCPUs (AMD EPYC, Intel Xeon).", "r²SCAN relaxation of the stack in our DFT code, 10 runs (377 atoms): 356 to 778 s each on 16 vCPUs (AMD EPYC, Intel Xeon)."]}